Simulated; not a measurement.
{"formula": "HoN", "space_group": "Fm-3m", "property": "dielectric response", "method": {"name": "r²SCAN perturbation theory, at 0 K", "program": "our DFT code", "known_error": "In our tests against measurements, in r²SCAN, electronic permittivities of main-group and closed-shell compounds were typically 4% too high (65 crystals), and static ones over 40 were from 6 to 130% too high, the largest worst (8, mostly measured at room temperature), but no tested crystal had 4f in the core without being an oxide."}, "notes": ["In our runs in r²SCAN the transverse optical mode of such rare-earth nitrides was soft, and imaginary in LaN, NdN and SmN, whose measured structures are cubic. Other calculations also find cubic LaN unstable at 0 K, but stable at 500 K (Chen et al., arXiv:2104.12879). So the real mode may be much stiffer at room temperature, and any value that rests on it is doubtful.", "In our tests on crystals that have gaps under 1.5 eV and no Pb or Bi, the electronic permittivity was up to 40% off.", "The indices and the reflectance, at normal incidence, hold well below the gap and above the vibrations, and the polarisability is by Clausius and Mossotti's relation.", "The listed frequencies are harmonic, at Γ and transverse, with each degenerate set given once. Stability away from Γ wasn't calculated.", "The remaining notes are on the crystal's structure and ground state.", "Ho is calculated as trivalent, with its 4f electrons held in the core, so their moment and levels are left out. Its PAW file is pslibrary's, regenerated with an added f projector that was set by agreement with VASP."], "caution": "Some of these results are doubtful; see the notes after them.", "values": {"static_permittivity": 102, "electronic_permittivity": 10.5, "ionic_permittivity": 91.2, "refractive_index": 3.24, "principal_refractive_indices": [3.243, 3.243, 3.243], "birefringence": 0.0, "reflectance_below_the_gap": 0.279, "electronic_polarisability_Å3_per_formula_unit": 5.18, "static_permittivity_tensor": [[102, 0, 0], [0, 102, 0], [0, 0, 102]], "electronic_permittivity_tensor": [[10.5, 0, 0], [0, 10.5, 0], [0, 0, 10.5]], "born_charges_e": [{"site": "Ho", "mean": 4.49}, {"site": "N", "mean": -4.49}], "infrared_active_frequencies_cm-1": [172], "permittivity_that_each_adds": [91.2], "other_optical_frequencies_cm-1": [], "highest_polar_longitudinal_frequency_cm-1": 534}, "structure": {"cell": {"a": 4.852}, "sites": [["Ho", "4a", 0, 0, 0], ["N", "4b", 0.5, 0.5, 0.5]], "relaxed_in": "r²SCAN", "starting_structure": "a measured one from the Crystallography Open Database"}, "ground_state": {"method": "r²SCAN", "program": "our DFT code", "energy_above_hull_meV_per_atom": 0, "magnetic_order_without_4f_moments": "none"}, "notes_on_the_results": {"notes": ["The least direct gap is only 0.81 eV in r²SCAN, whose gaps are usually too narrow, so the electronic permittivity and the figures that grow with it may be too large. In our tests r²SCAN's ε∞ was 7% above measurement in GaAs, but 29% in Cu₂O, whose band edge has d states.", "The ions' part of the static permittivity comes from the vibration at 172 cm⁻¹, whose kinetic energy is 92% N.", "The structure's symmetry forbids piezoelectricity.", "The remaining notes are on the crystal's structure and ground state.", "In r²SCAN, a gap as narrow as this crystal's is often half the real one, or less."]}, "run_times": {"this_property": ["Our DFT code, r²SCAN DFPT Γ-point phonons, permittivity and Born charges with their ground state (2 atoms, 9×9×9 k-mesh, 14×14×14 k-mesh for the field's response in a reduced basis, 18×18×18 k-mesh for the sum of the electric susceptibility): 41 s on 4 vCPUs (AMD EPYC).", "Our DFT code, r²SCAN DFPT Γ-point phonons with their ground state (2 atoms, 14×14×14 k-mesh): 19 s on 4 vCPUs (AMD EPYC).", "Together these used 4.0 vCPU-minutes."]}}